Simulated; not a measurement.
{"formula": "Sr4SbTe2Br", "space_group": "I4/mmm", "property": "spin–orbit splittings at the band edges", "method": {"name": "r²SCAN with spin–orbit coupling", "program": "dft", "known_error": "In our tests on 11 semiconductors with no atom heavier than tellurium, r²SCAN's split-off energies were typically 5% under the measured ones (in Carrier and Wei, arXiv:cond-mat/0403409), while its gaps are usually too narrow, and its spin splittings have had only one test against measurement (Sakano et al., arXiv:1205.3005)."}, "notes": ["The bands, and so the gap, were made self-consistent with spin–orbit coupling, with no atom moved.", "The crystal has an inversion, which with time reversal keeps every level twofold, so no band's spins are split.", "Coordinates of k are in the reciprocal axes of the conventional cell.", "The remaining notes are on the crystal's structure and ground state.", "The gap in r²SCAN+rVV10 is typically 20 to 30% too narrow, by our tests.", "With spin–orbit coupling a gap in r²SCAN+rVV10 is usually too narrow, so it needn't be nearer the real one than the gap without."], "structure": {"cell": {"a": 6.599, "c": 13.363}, "sites": [["Sr", "4c", 0, 0.5, 0], ["Sr", "4e", 0, 0, 0.2402], ["Sb", "2a", 0, 0, 0], ["Te", "4d", 0, 0.5, 0.25], ["Br", "2b", 0, 0, 0.5]], "relaxed_in": "r²SCAN+rVV10", "starting_structure": "a calculated one from the Alexandria database"}, "values": {"r²SCAN_gap_without_the_coupling_eV": 1.4, "r²SCAN_gap_with_the_coupling_eV": 1.27, "valence_top_at": "zone-boundary point k = (0, 0, 1)", "conduction_bottom_at": "Γ", "valence_spin_splitting_meV": 0, "valence_spin_splitting_coefficient_α_eV_Å": 0, "conduction_spin_splitting_meV": 0, "conduction_spin_splitting_coefficient_α_eV_Å": 0}, "ground_state": {"method": "r²SCAN+rVV10", "program": "dft", "energy_above_hull_meV_per_atom": 10, "magnetic_order": "none"}, "notes_on_the_results": {"notes": ["Without the coupling, the valence edge at the zone-boundary point k = (0, 0, 1) has three levels within 556 meV. With it, the second pair of levels there lies 192 meV lower than the first, and the third 771 meV lower. The closest fit to one threefold level has a split-off energy of 416 meV. That doesn't count as a value, since levels so far apart may be unrelated, and fit by chance.", "Without the coupling, the conduction edge isn't a threefold level that lies clear of the other bands, so it gets no split-off energy."]}, "run_times": {"this_property": ["r²SCAN single point, 2 runs (8 atoms): 5 s (147 k-points) and 9 s (32 k-points) on 4 vCPUs.", "r²SCAN single point with band energies, 2 runs (8 atoms, 32 k-points): 4 s (bands at 6 k-points) and 6 s (bands at 40 k-points) on 4 vCPUs (AMD EPYC).", "r²SCAN+SOC single point with band energies (8 atoms, 32 k-points, with a search for the band edges over many further k-points): 9 s on 16 vCPUs (Intel Xeon).", "Together these used 4.0 vCPU-minutes."]}}